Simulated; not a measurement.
{"formula": "KTl2TaSe4", "space_group": "I-42m", "property": "orbital make-up of the electronic states", "method": {"name": "r²SCAN+rVV10, with Löwdin's projections of the states", "program": "our DFT code", "known_error": "In our tests on 61 crystals, our DFT code and VASP agreed within 0.05 eV on a centre and 1 point on a share nine times in ten, but another choice of orbitals often changes a share by 10 to 60% of itself, and typically moves a centre by 0.1 eV, or by 0.3 for an early metal's d and 0.7 for a metal's p."}, "notes": ["Our DFT code projects the states on free atoms' orbitals, made orthogonal by Löwdin's method, and our own script averages over energy, so counts and shares are approximate.", "A shell's centre is the mean energy of the middle 80% of its filled states, over all its element's atoms, and its marks are the means around their 10% and 90% points. Its count includes its share of the bonds, so a formally empty shell has one too.", "Energies are from the valence-band top, and states are counted down to −17 eV. A shell may have gaps between its marks, so its centre is a mean and needn't be a level. Weight in a distant band can pull a mark far out, and the centre too.", "The shares of the highest filled and the lowest empty state are means over any states that are degenerate with them. Those within 0.3 eV can differ, since a flatter band nearby can outweigh that state.", "The rest of the states lies in shells that aren't named, such as most elements' outer s, or in no orbital, as between the atoms. Most metals' empty p shells aren't projected on, so their neighbours' counts and shares take in part of that weight.", "These states are calculated without spin–orbit coupling, which would split Se 4p, Ta 5d and Tl 6p.", "The remaining notes are on the crystal's structure and ground state.", "The gap in r²SCAN+rVV10 is typically 20 to 30% too narrow, by our tests.", "With spin–orbit coupling a gap in r²SCAN+rVV10 is usually too narrow, so it needn't be nearer the real one than the gap without."], "values": {"filled_shells": {"K 3p": {"electrons_per_atom": 6.0, "centre_eV": -13.3, "lower_mark_eV": -13.3, "upper_mark_eV": -13.1}, "Tl 6s": {"electrons_per_atom": 1.9, "centre_eV": -4.01, "lower_mark_eV": -5.4, "upper_mark_eV": -0.5}, "Tl 6p": {"electrons_per_atom": 1.0, "centre_eV": null, "lower_mark_eV": null, "upper_mark_eV": -0.9}, "Ta 5d": {"electrons_per_atom": 3.7, "centre_eV": null, "lower_mark_eV": null, "upper_mark_eV": -0.7}, "Se 4p": {"electrons_per_atom": 4.6, "centre_eV": -1.64, "lower_mark_eV": -3.4, "upper_mark_eV": -0.4}}, "shares_within_0.3_eV_of_the_valence_band_top_percent": {"Se 4p": 71, "Tl 6s": 17, "Ta 5d": 8, "Tl 6p": 1, "the rest": 3}, "shares_within_0.3_eV_of_the_conduction_band_bottom_percent": {"Ta 5d": 47, "Tl 6p": 26, "Se 4p": 18, "the rest": 9}, "shares_of_the_highest_filled_state_percent": {"Se 4p": 75, "Tl 6s": 18, "Ta 5d": 4, "Tl 6p": 1, "the rest": 3}, "shares_of_the_lowest_empty_state_percent": {"Ta 5d": 41, "Tl 6p": 33, "Se 4p": 12, "the rest": 14}}, "structure": {"cell": {"a": 7.874, "c": 7.923}, "sites": [["K", "2a", 0, 0, 0], ["Tl", "4c", 0, 0.5, 0], ["Ta", "2b", 0, 0, 0.5], ["Se", "8i", 0.1792, 0.1792, 0.331]], "relaxed_in": "r²SCAN+rVV10", "starting_structure": "a calculated one from the Open Quantum Materials Database"}, "ground_state": {"method": "r²SCAN+rVV10", "program": "our DFT code", "energy_above_hull_meV_per_atom": 0, "magnetic_order": "none"}, "notes_on_the_results": {"notes": ["Part of Tl 6p lies far down, among the s bands, which pull its lower mark down to −12.0 eV, and can pull its centre too, which comes out at −3.53 eV, so neither is given as a value.", "Part of Ta 5d lies far down, among the s bands, which pull its lower mark down to −7.7 eV, and can pull its centre too, which comes out at −2.16 eV, so neither is given as a value.", "The highest energy at which K 3p holds most of the states is −13.23 eV, and the next band begins 0.65 eV above that."]}, "run_times": {"this_property": ["Our DFT code, r²SCAN+rVV10 single point with density of states (8 atoms, 5×5×5 k-mesh, 10×10×10 k-mesh for the density of states): 57 s on 16 vCPUs (Intel Xeon)."]}}